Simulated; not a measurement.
{"series": "Capture at the levels of Al_Si–F_C in 4H-SiC", "what_changes": "the charge", "about": "These values are gathered from the members' own records, and the series may have further members that aren't given here. A pair of members is compared in the methods that have both. The methods disagree on it if two put it in opposite orders, each by more than any stated margin, and it's otherwise too close to tell if one is within that margin. Signs are counted likewise. A percentage is null where the mean size is within the margin. Agreement between methods doesn't show that they're right.", "quantities": [{"quantity": "the level above the valence band, in eV", "methods_and_checks": ["DFT, in supercells of 120 to 224 sites, with the screened hybrid HSE06, r²SCAN with 1/ε∞ of exact exchange (DD-r²SCAN), the middle-range hybrid HISS and plain r²SCAN. Each has its own band edges and its own curves, along the line between the two charges' minima. A small v is a vacancy. HSE06's levels passed their lab check, missing 55 measured ones, mostly in Si, Ge and GaN, by 0.13 eV on average (10% of the gap), while HISS's and r²SCAN's failed it. HSE06's differences within a host missed by 0.14 eV, nearly their own mean size, its only three in oxides were about 0.4 eV too shallow, and no gate oxide or silicon nitride was checked."], "members": [{"member": "(+2/+1)", "note": "It lies on the hexagonal site of Si and the quasi-cubic site of C. +1 is never the stable charge. Its own record has further notes.", "HSE06": 1.6, "DD-r²SCAN": 1.69, "r²SCAN": 1.13}, {"member": "(+1/0)", "note": "It lies on the hexagonal site of Si and the quasi-cubic site of C. +1 is never the stable charge. Its own record has further notes.", "HSE06": 1.36, "DD-r²SCAN": 1.52, "HISS": 1.69, "r²SCAN": 1.02}]}, {"quantity": "the mean of the two charges' relaxation energies, in eV", "methods_and_checks": ["DFT, in supercells of 120 to 224 sites, with the screened hybrid HSE06, r²SCAN with 1/ε∞ of exact exchange (DD-r²SCAN), the middle-range hybrid HISS and plain r²SCAN. Each has its own band edges and its own curves, along the line between the two charges' minima. A small v is a vacancy. These missed their lab check: 20 in HSE06, mostly in GaN, were too large by 0.17 eV on average (53% of their mean), as an offset and not a factor, though changes within a host were good to 28%."], "members": [{"member": "(+2/+1)", "note": "It lies on the hexagonal site of Si and the quasi-cubic site of C. +1 is never the stable charge. Its own record has further notes.", "HSE06": 0.61, "HISS": 0.72, "r²SCAN": 0.62}, {"member": "(+1/0)", "note": "It lies on the hexagonal site of Si and the quasi-cubic site of C. +1 is never the stable charge. Its own record has further notes.", "HSE06": 0.94, "DD-r²SCAN": 0.94, "HISS": 1.06, "r²SCAN": 0.86}]}, {"quantity": "the classical barrier to capturing a hole, in eV, where the level is in the gap and the curves give one under 2.5", "methods_and_checks": ["DFT, in supercells of 120 to 224 sites, with the screened hybrid HSE06, r²SCAN with 1/ε∞ of exact exchange (DD-r²SCAN), the middle-range hybrid HISS and plain r²SCAN. Each has its own band edges and its own curves, along the line between the two charges' minima. A small v is a vacancy. These missed their lab check: half of 16 in HSE06 were 0.12 to 2.3 eV where the measured activation energy is under 0.09, so a high one doesn't show that the real capture is slow."], "members": [{"member": "(+2/+1)", "note": "It lies on the hexagonal site of Si and the quasi-cubic site of C. +1 is never the stable charge. Its own record has further notes."}, {"member": "(+1/0)", "note": "It lies on the hexagonal site of Si and the quasi-cubic site of C. +1 is never the stable charge. Its own record has further notes. HSE06's, DD-r²SCAN's and HISS's rest on an extended curve.", "HSE06": 0.02, "DD-r²SCAN": 0.05, "HISS": 0.05, "r²SCAN": 0.0}]}]}